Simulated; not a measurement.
{"formula": "KTlRuF6", "space_group": "I-4m2", "property": "band gap", "method": {"name": "HSE06, without phonons or spin–orbit coupling", "program": "dft", "known_error": "In our one test on a magnet of a 4d or 5d metal HSE06's gap was about 2 eV wider than the measured one, and in 44 magnetic insulators of 3d metals it missed by 0.7 eV on average."}, "notes": ["Whether the gap is direct is judged in the zone of the magnetic cell, which is twice as large as the crystal's primitive cell and folds its bands.", "Excitations within a partly filled d shell can absorb light far below this gap.", "Spin–orbit coupling, which is left out, may change this gap.", "The remaining notes are on the crystal's structure and ground state.", "The magnetic orders were compared without spin–orbit coupling, which is strong on Ru, and can change which is lowest.", "r²SCAN can choose the wrong magnetic order, or give one to a crystal that really has none."], "structure": {"cell": {"a": 6.125, "c": 8.001}, "sites": [["K", "2a", 0, 0, 0], ["Tl", "2b", 0, 0, 0.5], ["Ru", "2c", 0, 0.5, 0.25], ["F", "4f", 0, 0.5, 0.0146], ["F", "8h", 0.2249, 0.7249, 0.25]], "relaxed_in": "r²SCAN", "starting_structure": "a calculated one, made by putting other elements into a structure from the Materials Project or the Crystallography Open Database and relaxing it with the learned potential PET-OMat"}, "values": {"band_gap_eV": 2.57, "gap_type": "direct", "least_direct_gap_eV": 2.57, "band_gap_with_spin_orbit_eV": null}, "ground_state": {"method": "r²SCAN", "program": "dft", "energy_above_hull_meV_per_atom": 23, "band_gap_eV": 0.73, "band_gap_with_spin_orbit_eV": 0.65, "magnetic_order": "antiferromagnetic"}, "notes_on_the_results": {"notes": ["HSE06 with spin–orbit coupling isn't set up here for magnets. The change that the coupling makes in r²SCAN would leave a gap of 2.49 eV, but what it does to this partly filled shell there needn't hold in HSE06.", "The remaining notes are on the crystal's structure and ground state.", "The crystal's relaxation began in space group F-43m with 9 atoms in the primitive cell, and didn't keep that symmetry."]}, "run_times": {"this_property": ["HSE06 single point (18 atoms, 32 k-points, spin-polarised): 39 s on 16 vCPUs (Intel Xeon)."]}}